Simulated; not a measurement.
{"formula": "LaEuIr2B2N2", "space_group": "P4mm", "property": "Mössbauer parameters", "of": {"nucleus": "151Eu"}, "method": {"name": "r²SCAN", "program": "dft", "known_error": "In our tests its isomer shifts missed 26 measured ones by 1.3 mm/s on average, of a range of 14."}, "notes": ["The parameters are for atoms at rest. Velocities are for the γ ray of 21.54 keV. The coupling is eQVzz, for the ground level's tabulated quadrupole moment Q of +903 mb (Stone, IAEA, INDC(NDS)-0833, 2021).", "The isomer shift is against EuF₃, from the density at the nucleus by a straight line that is fitted to the measured shifts of 26 sites. It spreads the shifts of Eu(II) about half as widely again as they are measured. For Eu(III) it has held only in oxides and a fluoride. Beside Cl and Br, r²SCAN left that ion partly divalent, and its shift 4 mm/s too low. We haven't compared this nucleus's calculated couplings with measured ones.", "Spin–orbit coupling is left out, which can move the gradients at and beside Eu and Ir. In our tests it moved some heavy elements' by next to nothing, and Bi's in Bi₂Se₃ by over half.", "The gradients are those of the magnetic state, whose order, uneven filling of the orbitals or slight distortion can give a site a gradient or an asymmetry that the structure's symmetry forbids.", "In a metal, Eu that is really trivalent or of intermediate valence can come out too nearly divalent, with a shift that is several mm/s too low.", "The remaining notes are on the crystal's structure and ground state.", "r²SCAN puts Eu's filled 4f levels too high, which narrows the gap of a compound of divalent Eu or closes it, and its volume can be 5% too small. It also binds trivalent Eu too weakly, by about 0.6 eV for each Eu atom beyond its usual error, in our test against measurement.", "r²SCAN can choose the wrong magnetic order in a metal."], "caution": "The crystal's structure or ground state is in some doubt; see the notes after the results.", "values": {"sites": {"Eu": {"isomer_shift_mm_per_s": -6.4, "quadrupole_coupling_mm_per_s": null}}}, "structure": {"cell": {"a": 3.823, "c": 7.636}, "sites": [["La", "1a", 0, 0, 0], ["Eu", "1b", 0.5, 0.5, 0.3326], ["Ir", "2c", 0.5, 0, 0.6654], ["B", "1a", 0, 0, 0.5157], ["B", "1b", 0.5, 0.5, 0.8159], ["N", "1a", 0, 0, 0.3249], ["N", "1b", 0.5, 0.5, 0.0091]], "relaxed_in": "r²SCAN", "starting_structure": "a calculated one from the Open Quantum Materials Database"}, "ground_state": {"method": "r²SCAN", "program": "dft", "energy_above_hull_meV_per_atom": 0, "magnetic_order": "ferromagnetic", "kind_of_order_is_decided_in_this_method": false}, "notes_on_the_results": {"notes": ["At Eu the calculation gives a quadrupole coupling eQVzz of −10.17 mm/s, from Vzz = −8.09 along c (towards a neighbouring N) and η = 0, with Vzz in 10²¹ V/m².", "No quadrupole coupling is given as a value, since the f shell isn't half full, and this calculation can't be relied on for which of its orbitals are filled.", "No hyperfine field is given, since in our tests at Eu and Gd its contact part was 3 to 8 times the whole measured field.", "The remaining notes are on the crystal's structure and ground state.", "The magnetic order is undecided, since the lowest states are too close to rank with confidence."]}, "run_times": {"this_property": ["r²SCAN single point with electric field gradients, 2 runs (8 atoms, spin-polarised): 31 s (1,690 k-points) and 56 s (3,584 k-points) on 16 vCPUs (AMD EPYC)."]}}